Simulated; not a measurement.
{"material": "amorphous Si₇₁Ca₂₉ oxynitride with 44% N", "family": "silicate glasses and oxynitrides", "design": {"base": "Si", "second": "Ca", "second_percent": 29, "third": null, "third_percent": 0, "fourth": null, "fourth_percent": 0, "nitrogen": 44}, "nominal_atomic_percent": {"Ca": 12.08, "N": 25.68, "O": 32.68, "Si": 29.56}, "method": "One cell of this glass, which learned potentials quenched from the melt and DFT then relaxed. One cell's values scatter about the glass's. Springs kept the hot anions from pairing. So fast a quench leaves more disorder than a real glass has, and the composition may really crystallise or unmix. VASP then calculated the cells in r²SCAN+rVV10 at one k-point, without spin. A cell counts as relaxed if no force is over 0.15 eV/Å. A learned potential proposes how the ions follow a strain or a field, and directions in which it slides are pinned. That can leave one cell's modulus a fifth too high. The moduli are Voigt's averages, an upper bound. Neighbours are counted within 1.32 times the cation's usual distance to its three nearest anions, and their means are over the cations. The mean bond length averages each kind of bond's median. The formation energy is from the elements' crystals and molecules, whose runs had their own cutoff and k-meshes, with no correction. The electrons' responses are plain r²SCAN's. The spectrum is of independent electrons on a finer mesh, with the empty bands raised by HSE06's shift. Tauc's line is fitted where α is 30,000 to 200,000 per cm, and no gap is given where it ends well below the cells' lowest transitions. The index is at 633 nm, from ε∞ in a finite field, with that spectrum's dispersion.", "check_against_measurements": {"summary": "Against measurements on dense films and bulk glasses of oxides and oxynitrides, this method's mean error, and its root-mean-square error in a change, were: density 1% low and 5% (45 cases); Young's modulus 18% low and 21% (29 cases); index 1% high and 3% (34 cases); dielectric constant κ 3% low and 37% (76 cases); Tauc gap 13% low and 23% (31 cases, and 1 with no value). Over amorphous materials of all sorts, they were 1% high and 2% for 50 bond lengths, and 1% high and 13% for 53 coordination numbers. No formation energy or thermal conductivity was compared.", "properties": {"density": {"bar": "met", "least_change_taken_as_resolved": "12%"}, "Young's modulus": {"bar": "missed, with an error in a change of 21% (23% among films), against a bar of 11% and 64% for predicting no change", "least_change_taken_as_resolved": "26%"}, "refractive index": {"bar": "missed, with an error in a change of 4.1% among films, against a bar of 3.5% and 19% for predicting no change", "least_change_taken_as_resolved": "7%"}, "dielectric constant κ": {"bar": "missed, with an error in a change of 37% (45% among films), against a bar of 15% and 90% for predicting no change", "least_change_taken_as_resolved": "45%"}, "Tauc gap": {"bar": "missed, with an error in a change of 23%, against a bar of 9% and 39% for predicting no change", "least_change_taken_as_resolved": "26%"}, "mean bond length": {"bar": "missed, with an error in a change of 2.7% among films, against a bar of 2% and 22% for predicting no change", "least_change_taken_as_resolved": "4%"}, "mean coordination number": {"bar": "missed, with an error in a change of 13% (15% among films), against a bar of 10% and 69% for predicting no change", "least_change_taken_as_resolved": "17%"}}}, "atoms_in_the_cell": {"Ca": 12, "N": 26, "O": 33, "Si": 30}, "density_g_per_cm3": 2.787, "youngs_modulus_gpa": 112.165, "mean_coordination": 4.643, "mean_bond_length_angstrom": 1.981, "formation_energy_ev_per_atom": -2.233, "static_dielectric_constant": 8.21, "refractive_index": 1.775, "tauc_gap_ev": 5.224, "bulk_modulus_gpa": 80.028, "shear_modulus_gpa": 44.285, "electronic_dielectric_constant": 3.079, "hse06_gap_between_levels_at_gamma_ev": 4.473, "failures": [], "structure_from_the_learned_potential": {"cubic_cell_side_angstrom": 11.002, "positions_angstrom": {"Ca": [[10.56, 10.599, 4.037], [4.121, 9.369, 4.879], [4.751, 7.564, 9.657], [3.703, 5.942, 6.345], [10.908, 5.289, 5.899], [4.712, 3.72, 9.236], [2.564, 1.009, 3.38], [0.618, 0.179, 9.257], [7.766, 7.763, 1.346], [5.923, 5.164, 0.989], [7.446, 7.851, 6.23], [10.993, 8.206, 0.039]], "N": [[8.466, 10.261, 2.303], [2.135, 1.966, 9.132], [8.743, 1.737, 0.966], [9.764, 1.499, 8.536], [1.994, 5.426, 2.08], [2.711, 4.546, 8.171], [8.987, 3.292, 3.507], [7.98, 10.576, 10.347], [0.078, 1.364, 2.472], [5.624, 0.265, 0.994], [7.437, 0.18, 7.593], [7.155, 2.155, 5.542], [8.155, 5.482, 1.782], [9.274, 3.629, 6.359], [10.448, 3.999, 1.219], [8.355, 6.386, 7.956], [2.053, 0.463, 0.445], [7.033, 1.853, 9.53], [5.156, 1.95, 7.463], [5.818, 8.874, 0.35], [2.314, 7.727, 3.652], [0.287, 6.338, 8.209], [10.675, 8.254, 4.807], [1.365, 5.555, 10.688], [10.448, 10.539, 0.288], [2.057, 7.928, 6.442]], "O": [[7.443, 10.246, 5.103], [4.154, 5.641, 3.83], [6.345, 4.416, 7.355], [4.147, 0.6, 5.156], [9.857, 4.231, 8.905], [9.425, 5.95, 4.144], [5.508, 7.445, 5.034], [2.555, 7.112, 8.884], [1.871, 5.328, 4.91], [4.721, 3.335, 5.534], [6.151, 5.542, 9.695], [4.021, 6.038, 0.161], [2.562, 2.24, 6.482], [5.4, 10.667, 9.251], [2.247, 7.916, 0.895], [9.539, 6.202, 10.494], [5.755, 6.98, 7.631], [4.204, 2.082, 2.532], [1.072, 9.84, 2.26], [1.754, 10.061, 4.757], [3.683, 9.658, 2.322], [9.27, 1.024, 5.33], [4.15, 2.196, 10.837], [8.13, 8.158, 3.866], [6.857, 5.239, 4.122], [10.031, 7.648, 2.074], [5.86, 6.95, 2.351], [0.519, 3.257, 7.299], [0.649, 8.994, 8.805], [8.131, 4.008, 10.696], [1.959, 3.104, 0.714], [6.242, 2.891, 0.958], [5.955, 9.594, 3.175]], "Si": [[8.327, 4.95, 3.352], [1.078, 4.397, 0.978], [9.876, 2.534, 2.09], [8.792, 2.677, 5.119], [4.059, 1.877, 6.08], [9.698, 5.845, 8.812], [7.771, 0.609, 5.974], [7.573, 2.541, 0.024], [5.217, 9.758, 1.703], [1.726, 5.637, 9.012], [6.269, 10.378, 10.649], [7.548, 9.702, 3.524], [6.778, 5.835, 8.222], [4.993, 1.819, 1.215], [0.641, 0.201, 1.27], [5.639, 6.384, 3.814], [2.525, 5.952, 3.604], [2.296, 8.775, 2.301], [2.009, 2.991, 7.856], [6.078, 3.109, 6.432], [9.156, 4.949, 0.56], [2.557, 6.286, 0.701], [9.734, 7.527, 3.642], [9.969, 3.027, 7.789], [8.372, 0.751, 9.002], [1.344, 8.476, 5.004], [1.305, 7.826, 7.942], [6.064, 0.912, 8.418], [2.498, 1.893, 10.747], [8.911, 10.988, 0.819]]}}, "structure_relaxed_by_dft": {"cubic_cell_side_angstrom": 10.97, "positions_angstrom": {"Ca": [[10.528, 10.564, 4.018], [4.116, 9.343, 4.864], [4.732, 7.531, 9.634], [3.704, 5.95, 6.325], [10.878, 5.277, 5.894], [4.691, 3.735, 9.227], [2.546, 1.01, 3.382], [0.629, 0.181, 9.215], [7.768, 7.757, 1.324], [5.901, 5.158, 1.0], [7.426, 7.842, 6.222], [10.97, 8.195, 0.049]], "N": [[8.451, 10.219, 2.295], [2.154, 1.955, 9.089], [8.71, 1.727, 0.96], [9.741, 1.492, 8.522], [1.98, 5.39, 2.07], [2.711, 4.535, 8.122], [8.963, 3.282, 3.495], [7.949, 10.532, 10.316], [0.071, 1.347, 2.458], [5.595, 0.259, 0.995], [7.406, 0.184, 7.574], [7.132, 2.153, 5.523], [8.13, 5.485, 1.785], [9.235, 3.628, 6.351], [10.406, 3.98, 1.211], [8.339, 6.386, 7.941], [2.066, 0.441, 0.442], [7.008, 1.862, 9.505], [5.134, 1.962, 7.434], [5.796, 8.838, 0.347], [2.294, 7.69, 3.646], [0.29, 6.332, 8.183], [10.641, 8.232, 4.815], [1.356, 5.519, 10.648], [10.417, 10.512, 0.266], [2.069, 7.917, 6.429]], "O": [[7.425, 10.207, 5.093], [4.146, 5.616, 3.797], [6.331, 4.426, 7.323], [4.151, 0.592, 5.133], [9.854, 4.227, 8.898], [9.412, 5.922, 4.141], [5.484, 7.413, 5.034], [2.559, 7.091, 8.862], [1.868, 5.292, 4.903], [4.699, 3.346, 5.505], [6.132, 5.529, 9.673], [4.007, 5.98, 0.144], [2.54, 2.225, 6.429], [5.36, 10.644, 9.218], [2.258, 7.878, 0.888], [9.514, 6.21, 10.475], [5.744, 6.984, 7.623], [4.183, 2.081, 2.543], [1.05, 9.792, 2.24], [1.751, 10.035, 4.73], [3.663, 9.63, 2.332], [9.248, 1.019, 5.32], [4.147, 2.204, 10.812], [8.107, 8.121, 3.856], [6.841, 5.219, 4.123], [10.028, 7.622, 2.076], [5.855, 6.947, 2.347], [0.515, 3.251, 7.274], [0.647, 8.976, 8.79], [8.102, 4.015, 10.668], [1.93, 3.067, 0.7], [6.224, 2.894, 0.976], [5.932, 9.562, 3.174]], "Si": [[8.309, 4.934, 3.347], [1.064, 4.367, 0.968], [9.838, 2.516, 2.082], [8.764, 2.675, 5.107], [4.047, 1.88, 6.047], [9.677, 5.841, 8.794], [7.742, 0.607, 5.959], [7.544, 2.546, 0.028], [5.194, 9.718, 1.701], [1.723, 5.614, 8.973], [6.237, 10.341, 10.612], [7.526, 9.665, 3.515], [6.765, 5.83, 8.203], [4.98, 1.817, 1.229], [0.642, 0.191, 1.255], [5.627, 6.363, 3.807], [2.515, 5.92, 3.593], [2.282, 8.739, 2.3], [2.01, 2.979, 7.812], [6.061, 3.119, 6.401], [9.127, 4.948, 0.563], [2.546, 6.245, 0.692], [9.71, 7.502, 3.645], [9.936, 3.021, 7.775], [8.343, 0.746, 8.985], [1.343, 8.45, 4.998], [1.311, 7.815, 7.92], [6.035, 0.925, 8.395], [2.506, 1.873, 10.706], [8.883, 10.952, 0.813]]}}, "run_times": ["melt and quench on the learned potential PET-MAD-S 1.6 (with VASP's single points, to correct its pressure), 6 runs (101 to 103 atoms): 7,093 to 7,779 s each on 4 vCPUs (AMD EPYC).", "r²SCAN+rVV10 relaxation in VASP, 6 runs (101 to 103 atoms): 370 to 867 s each on 16 vCPUs (AMD EPYC, Intel Xeon).", "r²SCAN response to a field in VASP, 4 runs (101 to 103 atoms): 1,043 to 2,042 s each on 16 vCPUs (AMD EPYC).", "r²SCAN+rVV10 force constants in VASP, 4 runs (101 to 103 atoms): 428 to 794 s each on 16 vCPUs (AMD EPYC, Intel Xeon).", "r²SCAN+rVV10 elastic constants in VASP, 6 runs (101 to 103 atoms): 669 to 1,490 s each on 16 vCPUs (AMD EPYC, Intel Xeon).", "HSE06 levels in VASP, 4 runs (101 to 103 atoms): 130 to 276 s each on 16 vCPUs (AMD EPYC).", "r²SCAN optical spectrum in VASP, 4 runs (101 to 103 atoms): 634 to 1,739 s each on 16 vCPUs (AMD EPYC).", "r²SCAN response to a field in VASP (again, by damped steps, as the Born charges had missed their sum rule) (101 atoms): 2,476 s on 16 vCPUs (AMD EPYC)."]}